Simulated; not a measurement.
{"formula": "MgZn4O5", "space_group": "P3m1", "property": "point defect", "of": {"defect": "N on O's site", "site": ["O", "1b", "1/3", "2/3", 0.4218]}, "method": {"name": "HSE06 supercell at one k-point, with the atoms held where r²SCAN left them after a search in PBEsol, and corrected for its size", "program": "VASP 6.6.1, with our DFT code for the band gap and the permittivities, and pydefect 0.10.1 for the correction"}, "notes": ["The remaining notes are on the crystal's structure and ground state.", "The gap of an oxide of Zn, Cd, In or tetravalent Sn in r²SCAN is often half the real one."], "caution": "Some of these results are doubtful; see the notes after them.", "structure": {"cell": {"a": 3.245, "c": 25.895}, "sites": [["Mg", "1a", 0, 0, 0], ["Mg", "1a", 0, 0, 0.1993], ["Zn", "1a", 0, 0, 0.3981], ["Zn", "1a", 0, 0, 0.5985], ["Zn", "1a", 0, 0, 0.799], ["Zn", "1b", "1/3", "2/3", 0.0984], ["Zn", "1b", "1/3", "2/3", 0.2978], ["Zn", "1b", "1/3", "2/3", 0.4983], ["Zn", "1b", "1/3", "2/3", 0.6988], ["Zn", "1b", "1/3", "2/3", 0.8992], ["O", "1a", 0, 0, 0.1229], ["O", "1a", 0, 0, 0.3215], ["O", "1a", 0, 0, 0.522], ["O", "1a", 0, 0, 0.7224], ["O", "1a", 0, 0, 0.9235], ["O", "1b", "1/3", "2/3", 0.0221], ["O", "1b", "1/3", "2/3", 0.2214], ["O", "1b", "1/3", "2/3", 0.4218], ["O", "1b", "1/3", "2/3", 0.6222], ["O", "1b", "1/3", "2/3", 0.8227]], "relaxed_in": "r²SCAN", "starting_structure": "a calculated one from the Materials Project"}, "values": {"stable_charges": null, "transition_levels": null}, "ground_state": {"method": "r²SCAN", "program": "our DFT code", "energy_above_hull_meV_per_atom": 22, "magnetic_order": "none"}, "notes_on_the_results": {"notes": ["Charges from +1 to −1 were calculated, in a supercell of 180 atoms whose images lie 9.7 Å apart. There, at one mean-value k-point, away from Γ, VASP relaxed eleven defect structures with PBEsol, and then, with r²SCAN, the best at each charge that the defect held. A relaxation stops, often at its first step in the second functional, once it is predicted to gain under 4 meV more in the first or 8 meV in the second, and that gain is counted. One that runs out of steps may have up to 50 meV left. The size correction (after Kumagai and Oba) uses a static permittivity of 8.1 to 8.7 by axis. Of three sites it is on the one that is lowest at a charge of −1, by 0.12 and 1.22 eV in PBEsol. Its other charges were started only there, and on another site its levels may differ. Of the ten sites that O has, only three were calculated.", "VASP then ran HSE06 on four of the defect's structures and on the perfect cell, with the atoms held. Those are the states that were stable in r²SCAN or might become so, and the hybrid hasn't tested any other charge. The valence-band top is the perfect cell's highest level, moved by r²SCAN's step from its k-point to the true top, and the gap of 2.7 eV is HSE06's by our DFT code.", "Its levels in HSE06 aren't settled, since not every run finished soundly.", "Counting from the valence-band top, the study from r²SCAN's energies, in the same gap, has (0/−1) at 1.61 eV.", "These further numbers aren't settled. By HSE06's own states, at 0 and −1, (0/−1) lies 1.30 eV below the conduction-band bottom."], "on_the_method": {"known_error": "Only two deep acceptors' levels were checked, which were 0.06 and 0.13 eV deeper than measured."}}, "run_times": {"this_property": ["Our DFT code, r²SCAN single point (20 atoms, 49 k-points): 9 s on 4 vCPUs (AMD EPYC).", "Our DFT code, HSE06 single point (20 atoms, 144 k-points): 2.2 min on 16 vCPUs (AMD EPYC).", "Our DFT code, r²SCAN single point with band energies (20 atoms, 144 k-points, bands at 4 k-points): 19 s on 4 vCPUs (AMD EPYC).", "Our DFT code, r²SCAN DFPT Γ-point phonons, permittivity and Born charges with their ground state (20 atoms, 144 k-points, further k-points of its own for the field's response): 92 s on 16 vCPUs (AMD EPYC).", "pydefect, finite-size charge corrections, 18 runs: 2 to 8 s each on 4 vCPUs, summing to 73 s.", "Its runs, timed or not, include those on the perfect crystal, and the semilocal search for the defect's structures."]}}